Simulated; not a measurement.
{"formula": "Hf2FePdSb2", "space_group": "I-42d", "property": "Seebeck coefficient against doping and temperature", "of": {"carriers": "electrons"}, "method": {"name": "Boltzmann equation at a constant relaxation time, on r²SCAN's bands with spin–orbit coupling", "program": "The DFT code and BoltzTraP2 26.3.1", "known_error": "In our tests on 18 doped crystals with gaps under 1 eV in r²SCAN, it missed 76 measured coefficients by 24 μV/K in the median, and nine in ten by under 100."}, "notes": ["BoltzTraP2 interpolated the bands from 142 k-points that symmetry leaves distinct, and misses further points near the edges by about 2 meV.", "In an intermetallic compound of a transition metal, HSE06 can make the gap far too wide.", "Each mass is that of one parabolic band with as many electrons and the same conductivity or Seebeck coefficient. Those are of the electrons alone, and count the undoped crystal's own among them.", "The values without an axis are for grains of all orientations side by side.", "While one sign of carrier conducts, the coefficient depends on how the relaxation time changes with energy, and not on its length. The second set of values has scattering in proportion to the density of states, which in doped crystals missed measurements by more, nearly always falling short, and sometimes had the wrong sign.", "Doping only moves the Fermi level in the static crystal's bands, which is crude at 10²¹ per cm³. Phonon drag and polarons are left out, and whether the crystal can be so doped or so heated isn't calculated."], "caution": "Some of these results are doubtful; see the notes after them.", "values": {"net_doping_per_cm3": [1e+18, 1e+19, 1e+20, 1e+21], "seebeck_coefficient_microvolt_per_K": {"300 K": [-552, -356, -174, -65], "600 K": [-661, -465, -274, -125], "900 K": [-307, -512, -342, -172]}, "seebeck_coefficient_with_scattering_by_density_of_states_microvolt_per_K": {"300 K": [-492, -297, -121, -26], "600 K": [-588, -391, -201, -65], "900 K": [-498, -448, -260, -102]}, "seebeck_coefficient_by_axis_microvolt_per_K": {"a": {"300 K": [-555, -358, -175, -66], "600 K": [-662, -466, -274, -124], "900 K": [-259, -508, -341, -170]}, "c": {"300 K": [-544, -348, -171, -65], "600 K": [-659, -462, -272, -130], "900 K": [-504, -526, -343, -175]}}, "conductivity_over_relaxation_time_1e18_per_ohm_m_s": {"300 K": [0.025, 0.25, 2.4, 19], "600 K": [0.022, 0.22, 2.2, 19], "900 K": [0.06, 0.21, 2.0, 19]}, "conductivity_over_relaxation_time_by_axis_1e18_per_ohm_m_s": {"a": {"300 K": [0.028, 0.28, 2.7, 23], "600 K": [0.025, 0.25, 2.5, 22], "900 K": [0.072, 0.25, 2.3, 22]}, "c": {"300 K": [0.018, 0.18, 1.6, 13], "600 K": [0.015, 0.15, 1.5, 13], "900 K": [0.035, 0.14, 1.4, 13]}}, "undoped_seebeck_coefficient_microvolt_per_K": {"600 K": -180, "900 K": -147}, "undoped_seebeck_coefficient_with_scattering_by_density_of_states_microvolt_per_K": {"600 K": -682, "900 K": -462}, "undoped_seebeck_coefficient_by_axis_microvolt_per_K": {"a": {"600 K": -97, "900 K": -88}, "c": {"600 K": -572, "900 K": -422}}, "undoped_conductivity_over_relaxation_time_1e18_per_ohm_m_s": {"600 K": 0.0013, "900 K": 0.053}, "undoped_conductivity_over_relaxation_time_by_axis_1e18_per_ohm_m_s": {"a": {"600 K": 0.0016, "900 K": 0.066}, "c": {"600 K": 0.00069, "900 K": 0.028}}, "undoped_carriers_of_each_sign_per_cm3": {"600 K": 3.7e+16, "900 K": 1.6e+18}, "fermi_level_above_the_conduction_band_bottom_eV": {"300 K": [-0.1, -0.04, 0.03, 0.18], "600 K": [-0.26, -0.14, -0.02, 0.17], "900 K": [-0.39, -0.27, -0.09, 0.14]}, "conductivity_mass_in_electron_masses": {"300 K": [1.1, 1.1, 1.2, 1.5], "600 K": [1.3, 1.3, 1.3, 1.5], "900 K": [1.4, 1.4, 1.4, 1.5]}, "seebeck_mass_in_electron_masses": {"300 K": [1.6, 1.6, 1.6, 2.2], "600 K": [1.9, 1.9, 1.9, 2.4], "900 K": [2.2, 2.2, 2.2, 2.5]}, "highest_power_factor_over_relaxation_time_1e10_W_per_m_K2_s": {"300 K": 8.3, "600 K": 30, "900 K": 56}, "doping_at_that_power_factor_per_cm3": {"300 K": 1e+21, "600 K": 1e+21, "900 K": 1e+21}, "seebeck_coefficient_at_that_power_factor_microvolt_per_K": {"300 K": -65, "600 K": -125, "900 K": -172}, "with_a_coefficient_of_at_least_100_microvolt_per_K": {"highest_power_factor_over_relaxation_time_1e10_W_per_m_K2_s": {"300 K": 7.7}, "doping_at_that_power_factor_per_cm3": {"300 K": 3e+20}, "seebeck_coefficient_at_that_power_factor_microvolt_per_K": {"300 K": -111}}, "gap_of_these_bands_eV": 0.96}, "structure": {"cell": {"a": 6.207, "c": 12.28}, "sites": [["Hf", "8d", 0.2379, 0.25, 0.125], ["Fe", "4a", 0, 0, 0], ["Pd", "4b", 0, 0, 0.5], ["Sb", "8d", 0.7655, 0.25, 0.125]], "relaxed_in": "r²SCAN", "starting_structure": "a calculated one from the Open Quantum Materials Database"}, "ground_state": {"method": "r²SCAN", "program": "dft", "energy_above_hull_meV_per_atom": 0, "magnetic_order": "none"}, "notes_on_the_results": {"notes": ["The undoped crystal's own electrons and holes change the coefficient by 10 μV/K or more up to 10¹⁹ per cm³ at 900 K, and the second set's often at heavier doping and lower temperature too. Those values hang on the gap, and on giving electrons and holes the same relaxation time. HSE06 gives these bands a gap of 1.20 eV.", "The bands have a gap of 0.96 eV, against a gap of 0.96 eV without spin–orbit coupling.", "Within 0.3 eV of their bottom, the conduction bands have minima at a point near k = (0, 0, 0.81) (2 valleys). Here k is in the reciprocal axes of the conventional cell. Valleys with a barrier of under 15 meV between them count as one.", "The undoped values hang on the gap, and the coefficient above all on the assumption that electrons and holes have the same relaxation time. At 600 K they hold only for a perfect crystal, since a real one's defects can outnumber so few carriers. At 300 K the gap is too wide for the sums to give them.", "The highest power factor is sought among the dopings of 10¹⁷ to 10²¹ per cm³ that give the coefficient the carriers' own sign, and leave the Fermi level within 0.5 eV of the gap. At 300, 600 and 900 K it is still rising at one of those limits. At 300 K its coefficient is under 100 μV/K in size, so the carriers' own conduction of heat would leave a poor thermoelectric.", "The remaining notes are on the crystal's structure and ground state.", "Without spin–orbit coupling, a narrow gap in r²SCAN of a compound of Sb, Te, Hg or Tl can be too wide as well as too narrow."]}, "run_times": {"this_property": ["r²SCAN+SOC single point with band energies, 3 runs (12 atoms, 36 k-points): from 37 s (bands at 22 k-points) to 1.8 min (bands at 114 k-points) on 16 vCPUs (Intel Xeon), summing to 3.7 min.", "BoltzTraP2, band interpolation and Boltzmann transport (12 atoms, 34 bands, 142 irreducible k-points): 8 s on 4 vCPUs (Intel Xeon).", "BoltzTraP2, band interpolation and search for valleys (12 atoms, 34 bands, 142 irreducible k-points): 3 s on 4 vCPUs (Intel Xeon).", "Together these used 60 vCPU-minutes."]}}